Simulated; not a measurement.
{"formula": "KHF2", "space_group": "I4/mcm", "property": "the formation energy and the cohesive energy", "method": {"name": "the RPA on formation and cohesion, starting from the crystal as relaxed in r²SCAN", "program": "VASP 6.6.1", "as_run": ["VASP calculated the energy by the RPA, with exact exchange, on r²SCAN's orbitals, for the structure that r²SCAN relaxed, and moved no atom."], "by_quantity": ["formation energy: RPA"], "in_general": "Exact exchange plus correlation in the random-phase approximation (RPA), on r²SCAN's orbitals, for the relaxed crystal, its elements and most free atoms, without vibrations. It takes metals and magnets. In our tests it missed 41 measured formation enthalpies by 0.05 eV per atom on average, and r²SCAN by 0.07. Twelve light insulators' cohesive energies were 0.1 to 0.4 eV per atom below the measurements in Goldzak et al. (2022). VASP gives the exchange and correlation energies. In a second check, our DFT code repeats them for the crystal and most elements, but no free atom. Our own scripts combine and extrapolate runs with several cutoffs, k-meshes, boxes and frozen cores.", "caveats": ["In our tests the RPA bound most nonmagnetic oxides and fluorides too weakly, usually by under 0.1 eV per atom, and at worst by about 0.2.", "The error is judged from the changes with the k-mesh and from tests against a second program. It leaves out the RPA's own error.", "The RPA's orbitals, r²SCAN's and not PBEsol's, were chosen here partly because they matched measured energies and volumes slightly better, in tests that may have included this crystal."]}, "notes": ["VASP calculated the energy by the RPA, with exact exchange, on r²SCAN's orbitals, for the structure that r²SCAN relaxed, and moved no atom.", "The error is judged from the changes with the k-mesh and from tests against a second program. It leaves out the RPA's own error. Between two forms of one formula the elements cancel, which usually leaves an error of 0.01 to 0.025 eV per atom. The calculations went as far as 27 k-points for KHF₂."], "structure": {"cell": {"a": 5.613, "c": 6.732}, "sites": [["K", "4a", 0, 0, 0.25], ["H", "4d", 0, 0.5, 0], ["F", "8h", 0.1434, 0.6434, 0]], "relaxed_in": "r²SCAN", "starting_structure": "a measured one from the Crystallography Open Database"}, "values": {"formation_energy_by_the_RPA_in_eV_per_atom": -2.38, "cohesive_energy_by_the_RPA_in_eV_per_atom": null}, "notes_on_the_results": {"notes": ["Formation energy by the RPA: −2.38 ± 0.03 eV per atom, from bcc K (space group Im-3m), H₂ molecules and F₂ molecules, whose energies were found beforehand. Solid K is as r²SCAN+rVV10 relaxed it.", "r²SCAN itself gives a formation energy of −2.428 eV per atom. In our tests the RPA bound most nonmagnetic oxides and fluorides too weakly, usually by under 0.1 eV per atom, and at worst by about 0.2.", "There is no cohesive energy by the RPA, since this set-up has no energy for a free atom of K. r²SCAN itself gives a cohesive energy of 3.66 eV per atom."], "on_the_method": {"uncertainty_of_the_calculation": {"formation energy": "0.03 eV per atom"}}}, "run_times": {"this_calculation": ["Choice of k-meshes: 2 s on 4 vCPUs (AMD EPYC).", "VASP, r²SCAN ground state, 4 runs (8 atoms): from 14 s (2×2×2 k-mesh) to 54 s (6×6×6 k-mesh) on 16 vCPUs, summing to 1.7 min.", "VASP, RPA@r²SCAN total energy with its ground state (8 atoms, 2×2×2 k-mesh, 540 eV cutoff, all bands, 360 eV response cutoff): 10 min on 32 vCPUs (Intel Xeon).", "VASP, RPA@r²SCAN total energy at reduced cutoffs with its ground state, 3 runs (8 atoms, 400 eV cutoff, bands to 220 eV, 150 eV response cutoff): from 75 s (2×2×2 k-mesh) to 2.7 min (3×3×3 k-mesh) on 16 vCPUs, summing to 6.1 min.", "Together these used 7.6 vCPU-hours."]}}